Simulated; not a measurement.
{"formula": "Fe5Rh2Pt", "space_group": "I4/mmm", "property": "electric field gradients and quadrupole couplings", "method": {"name": "r²SCAN", "program": "dft", "known_error": "These runs use the DFT code's usual PAW data, as the ground state did."}, "notes": ["The gradients are for atoms at rest. Vzz is the tensor's principal value of largest size. A site's number counts its element's sites in the structure's order.", "Spin–orbit coupling is left out, which can move the gradients at and beside Pt. In our tests it moved some heavy elements' by next to nothing, and Bi's in Bi₂Se₃ by over half.", "We haven't compared a gradient at Pt with measurement, so the known error doesn't cover it.", "The gradients are those of the magnetic state, whose order, uneven filling of the orbitals or slight distortion can give a site a gradient or an asymmetry that the structure's symmetry forbids. Where it makes a site's atoms differ, the largest is given.", "The remaining notes are on the crystal's structure and ground state.", "r²SCAN puts the magnetic metals Cr, Fe and Co too low in energy beside many of their compounds, so one that has been made can seem unstable, most of all where that element is among its competing phases.", "The magnetic orders were compared without spin–orbit coupling, which is strong on Rh, and can change which is lowest.", "r²SCAN can give a metal moments that are too large, or that the real one lacks, and can choose the wrong order."], "caution": "Some of these results are doubtful; see the notes after them.", "values": {"sites": {"Fe1": {"Vzz_1e21_V_per_m2": -1.3, "asymmetry": 0.0}, "Fe2": {"Vzz_1e21_V_per_m2": 1.25, "asymmetry": 0.16}, "Rh": {"Vzz_1e21_V_per_m2": 1.25, "asymmetry": 0.0}, "Pt": {"Vzz_1e21_V_per_m2": 5.04, "asymmetry": 0.0, "Vzz_axis": "along c"}}}, "structure": {"cell": {"a": 4.215, "c": 11.907}, "sites": [["Fe", "2a", 0, 0, 0], ["Fe", "8g", 0, 0.5, 0.1243], ["Rh", "4e", 0, 0, 0.2501], ["Pt", "2b", 0, 0, 0.5]], "relaxed_in": "r²SCAN", "starting_structure": "a calculated one from the Alexandria database"}, "ground_state": {"method": "r²SCAN", "program": "dft", "energy_above_hull_meV_per_atom": 32, "magnetic_order": "ferromagnetic"}, "notes_on_the_results": {"notes": ["By Löwdin's projections in the DFT code, Pt's d orbitals hold 9.02 electrons, and dxy + dx²−y² − (dxz + dyz)/2 − dz² is +0.03, with z along the axis of Vzz. These counts move charge from anions to cations, so they compare only between sites with like neighbours, and to about 0.03 electron. A positive imbalance makes Vzz more positive, but uneven p orbitals, which aren't counted, often outweigh it.", "The gradient at Pt is what is left of large parts that cancel.", "At Fe1, Fe2 and Rh, a coarser mesh of k-points may change the gradient by up to a quarter, or by 0.04 × 10²¹ V/m² where it is small.", "The remaining notes are on the crystal's structure and ground state.", "The crystal's relaxation moved far from the starting structure."]}, "run_times": {"this_property": ["r²SCAN single point with electric field gradients (8 atoms, 4,000 k-points, spin-polarised): 73 s on 16 vCPUs (Intel Xeon).", "r²SCAN single point with electric field gradients on a coarser k-mesh as a check (8 atoms, 1,944 k-points, spin-polarised): 5.0 min on 4 vCPUs (Intel Xeon).", "r²SCAN single point (8 atoms, 864 k-points, spin-polarised): 47 s on 4 vCPUs (AMD EPYC).", "Together these used 43 vCPU-minutes."]}}